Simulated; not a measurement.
{"formula": "LaSi2", "space_group": "I4_1/amd", "property": "relaxed structure and ground state", "method": {"name": "vdW-DF3-opt2", "program": "VASP 6.6.1", "in_general": "The crystal is relaxed with density functional theory in VASP, a plane-wave PAW code, using vdW-DF3-opt2, a nonlocal van der Waals functional, with spin. DFT starts from a learned potential's guess (PET-MAD or PET-OMat) where that lies near the starting structure, and from the starting structure too where the guess goes far. A few collinear magnetic orders are tried wherever a moment survives, and the relaxation keeps the starting symmetry unless such an order lowers it. All this is at 0 K, for perfectly ordered crystals, without zero-point energy, spin–orbit coupling or a Hubbard U. VASP gives the energies, forces and stresses, and our own optimiser moves the atoms and the cell, with the stress corrected for the finite cutoff."}, "values": {"volume_Å3_per_atom": 21.46, "density_g_per_cm3": 5.03, "formation_energy_eV_per_atom": -0.68, "band_gap_eV": 0.0, "magnetic_order": "none"}, "structure": {"origin_choice": 2, "cell": {"a": 4.31, "c": 13.865}, "sites": [["La", "4a", 0, 0.75, 0.125], ["Si", "8e", 0, 0.25, 0.2901]], "relaxed_in": "vdW-DF3-opt2", "starting_structure": "a calculated one from the Materials Project", "before_relaxation": {"space_group": "I4_1/amd", "origin_choice": 2, "cell": {"a": 4.388, "c": 13.61}, "sites": [["La", "4a", 0, 0.75, 0.125], ["Si", "8e", 0, 0.25, 0.2892]]}}, "notes_on_the_results": {"notes": ["Relaxed LaSi₂: space group I4_1/amd, 6 atoms in the primitive cell, 21.46 Å³ per atom, 5.03 g/cm³", "Neighbours: La has 12 Si (4 at 3.14 and 8 at 3.27 Å). Si has 3 Si (1 at 2.35 and 2 at 2.43 Å) and 6 La (2 at 3.14 and 4 at 3.27 Å).", "Formation energy: −0.680 eV per atom, from double hcp La (space group P6_3/mmc) and Si (space group Fd-3m).", "Magnetism: no moments. No lower state came from starting with parallel spins.", "Band gap (vdW-DF3-opt2): none, so it is a metal. The density of states at the Fermi level, averaged over about 0.1 eV, is 0.54 per eV per atom."]}, "run_times": {"this_calculation": ["VASP, vdW-DF3-opt2 single point, 4 runs (6 atoms): from 19 s (243 k-points, light settings) to 44 s (36 k-points, spin-polarised, light settings) on 16 vCPUs (AMD EPYC), summing to 2.4 min.", "The learned potential PET-OMat, finite-difference Hessian to precondition DFT's relaxation, 2 runs (6 atoms): 7 to 9 s each on 4 vCPUs (AMD EPYC).", "VASP, vdW-DF3-opt2 relaxation, 2 runs (6 atoms, 3 steps): 66 s (147 k-points) and 92 s (400 k-points) on 16 vCPUs (AMD EPYC).", "VASP, vdW-DF3-opt2 single point with band energies (6 atoms, 400 k-points, bands at 87 k-points): 58 s on 16 vCPUs (AMD EPYC).", "Together these used 97 vCPU-minutes."]}}